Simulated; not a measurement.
{"formula": "SiO2", "space_group": "C2/c", "property": "surface energy and band edges", "of": {"face": "(0 0 1)", "termination": "O, with Si at 0.58 Å beneath it as cut"}, "method": {"name": "r²SCAN on a slab, with HSE06 for the band edges that are marked so", "program": "dft", "known_error": "In our tests on ten faces, ionisation energies were on average 0.4 eV off in HSE06 and 0.8 in r²SCAN, and up to 1.1 and 1.7 too low (MgO), and seven faces' affinities 0.3 and 0.4 eV off on average, and up to 0.9 and 1.2; the surface energy is untested."}, "notes": ["The cut parts groups that share a corner in the crystal, and leaves the bridging O on only one of them. Such a face may bond again in a way that wasn't found, and lie much lower.", "The band edges are the crystal's own, and leave out the face's states in the gap.", "The cut breaks 6.0 Si–O (1.61 Å) bonds per nm², for the two new faces together.", "The slab is bare and stoichiometric. A learned potential (PET-OMat) chose its cut and starting positions, from which r²SCAN relaxed it, with its middle held. A reconstruction may have been missed.", "The remaining notes are on the crystal's structure and ground state.", "The gap in r²SCAN is typically 20 to 30% too narrow, by our tests."], "caution": "Some of these results are doubtful; see the notes after them.", "structure": {"cell": {"a": 13.786, "b": 4.867, "c": 8.708, "beta": 128.84}, "sites": [["Si", "4e", 0, 0.0317, 0.25], ["Si", "8f", 0.1666, 0.2518, 0.1533], ["O", "8f", 0.0638, 0.2249, 0.1853], ["O", "8f", 0.1059, 0.1607, 0.9315], ["O", "8f", 0.2121, 0.4331, 0.6867]], "relaxed_in": "r²SCAN", "starting_structure": "a measured one from the Crystallography Open Database", "slab": {"atoms": 54, "thickness_A": 20.3, "surface_cell": {"a": 4.87, "b": 7.31, "gamma": 109.4}}}, "values": {"surface_energy_J_per_m2": 2.35, "ionisation_energy_eV": 9.72, "electron_affinity_eV": 3.12, "ionisation_energy_hse06_eV": 10.61, "electron_affinity_hse06_eV": 2.84, "gap_at_face_eV": 2.73, "filled_surface_states_above_valence_top_eV": 2.71, "empty_surface_states_below_conduction_bottom_eV": 1.16, "tensile_surface_stress_averaged_over_directions_N_per_m": 0.7, "outer_atoms_move_out_from_slab_middle_A": {"O": -0.09}}, "measured": ["Measured on SiO2 (amorphous): electron affinity 0.9 eV (298 K).", "Measured on SiO2 (amorphous): ionisation energy 9.4 eV.", "Measured on SiO2 (amorphous, fused silica): mean surface energy 0.3 J/m² (approximate, solid-vapour).", "Measured on SiO2 (phase not stated): mean surface energy 0.287 J/m² (surface free energy in vacuo).", "Measured on SiO2 (amorphous): mean surface energy 0.259 J/m² (296 K, surface in air, HF solution calorimetry)."], "ground_state": {"method": "r²SCAN", "program": "dft", "energy_above_hull_meV_per_atom": 0, "magnetic_order": "none"}, "notes_on_the_results": {"notes": ["The face's states suggest that broken Si–O bonds are left dangling, and a face that rebonds can have a far lower energy and other band edges.", "The gap is wider than any in our tests, so the band edges may be off by more than in those."]}, "run_times": {"this_property": ["The learned potential PET-OMat, first guess at the structure, which DFT may not use (18 atoms): 13 s on 4 vCPUs (AMD EPYC).", "The learned potential PET-OMat, screening and relaxations of candidate slabs, 4 runs: from 2.9 min (at most 128 atoms, 1 face) to 11 min (at most 128 atoms, 14 faces) on 16 vCPUs (AMD EPYC), summing to 23 min.", "r²SCAN relaxation in a fixed cell, 5 runs (cell with vacuum): from 17 s (36 atoms, 12 k-points, 9 steps) to 46 s (90 atoms, 9 k-points, 7 steps) on 16 vCPUs (AMD EPYC), summing to 2.2 min.", "r²SCAN single point, 6 runs (cell with vacuum): from 8 s (36 atoms, 15 k-points) to 22 s (90 atoms, 9 k-points) on 16 vCPUs (AMD EPYC), summing to 76 s.", "r²SCAN single point, 4 runs: from 12 s (18 atoms, 60 k-points) to 13 s (36 atoms, 6 k-points, cell with vacuum) on 4 vCPUs (AMD EPYC), summing to 49 s.", "r²SCAN single point with band energies, 2 runs (cell with vacuum): 29 s (54 atoms, 15 k-points, bands at 29 k-points) and 55 s (90 atoms, 9 k-points, bands at 20 k-points) on 16 vCPUs (AMD EPYC).", "r²SCAN single point with band energies, 2 runs (18 atoms, bands at 1 k-point): 5 s (30 k-points) and 6 s (36 k-points) on 4 vCPUs (AMD EPYC).", "HSE06 single point with band energies (18 atoms, 30 k-points, bands at 1 k-point): 27 s on 16 vCPUs (Intel Xeon).", "HSE06 single point, 2 runs (cell with vacuum): 4.2 min (36 atoms, 6 k-points) and 10 min (54 atoms, 4 k-points) on 16 vCPUs (AMD EPYC).", "Together these used 12 vCPU-hours.", "These runs were for 3 cuts of its faces together."]}}